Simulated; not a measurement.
{"formula": "CaIrIn3Ga", "space_group": "Pmma", "property": "Mössbauer parameters", "of": {"nucleus": "193Ir"}, "method": {"name": "r²SCAN", "program": "dft", "known_error": "These runs use's own PAW data, which differ from the ground state's."}, "notes": ["Spin–orbit coupling is left out, which can move the gradients at and beside Ir and In. In our tests it moved some heavy elements' by next to nothing, and Bi's in Bi₂Se₃ by over half."], "structure": {"cell": {"a": 8.758, "b": 4.131, "c": 7.343}, "sites": [["Ca", "2e", 0.25, 0, 0.3814], ["Ir", "2e", 0.25, 0, 0.8135], ["In", "2a", 0, 0, 0], ["In", "4j", 0.0649, 0.5, 0.6833], ["Ga", "2f", 0.25, 0.5, 0.0477]], "relaxed_in": "r²SCAN", "starting_structure": "a calculated one from the Open Quantum Materials Database"}, "values": {"sites": {"Ir": {"isomer_shift_mm_per_s": -0.32, "quadrupole_splitting_mm_per_s": -0.45, "Vzz_1e21_V_per_m2": -2.69, "asymmetry": 0.69, "Vzz_axis": "along c"}}}, "ground_state": {"method": "r²SCAN", "program": "dft", "energy_above_hull_meV_per_atom": 49, "magnetic_order": "none"}, "notes_on_the_results": {"notes": ["The parameters are for atoms at rest. Velocities are for the γ ray of 73 keV. The splitting has the sign of eQVzz, for the ground level's tabulated quadrupole moment Q of +751 mb (Stone, IAEA, INDC(NDS)-0833, 2021).", "At Ir, a coarser mesh of k-points changes the quadrupole splitting by 0.06 mm/s.", "By Löwdin's projections in the DFT code, Ir's d orbitals hold 8.20 electrons, and dxy + dx²−y² − (dxz + dyz)/2 − dz² is −0.06, with z along the axis of Vzz. These counts move charge from anions to cations, so they compare only between sites with like neighbours, and to about 0.03 electron. A positive imbalance makes Vzz more positive, but uneven p orbitals, which aren't counted, often outweigh it.", "The isomer shift is against Ir metal, from the density at the nucleus by a straight line that is fitted to the measured shifts of 7 sites. So few sites make the known error itself unsure, and five of them are complex ions, which we calculated in salts of our own choice."]}, "run_times": {"this_property": ["r²SCAN single point with electric field gradients (12 atoms, 660 k-points): 2.0 min on 4 vCPUs (Intel Xeon).", "r²SCAN single point with electric field gradients on a coarser k-mesh as a check (12 atoms, 320 k-points): 31 s on 4 vCPUs (Intel Xeon).", "r²SCAN single point (12 atoms, 320 k-points): 71 s on 4 vCPUs (AMD EPYC).", "Together these used 15 vCPU-minutes."]}}